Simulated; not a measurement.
{"material": "TiN(001) on Mo₂C(111) (ζ-Fe₂N structure)", "family": "metal films on conducting carbides and nitrides", "design": {"metal": "TiN(001)", "substrate": "Mo2C(111)"}, "interface": "TiN(001) on Mo₂C(111) (ζ-Fe₂N structure)", "metal_structure": "rock salt", "model": "A clean film on a clean face, at 0 K. It is strained to a common cell with at least six of its atoms to a layer, and never to a smaller one or a multiple of that, even where the two lattices match, so it usually meets the face at many different sites. The work of adhesion is the work to part them, or twice the metal's surface energy if that is less. The contact angle follows from it by the Young–Dupré equation.", "method": "r²SCAN+rVV10 with PAW at 450 eV, in the DFT code. The learned potential PET-MAD searched for the face's reconstruction and the film's placing, and DFT relaxed the lowest that it found, with the ceramic's lower half held and the film's outer layers rigid. There is no dipole correction. Each material's crystal and surface energy, and an insulator's band edges, were calculated once beforehand, and aren't among this design's timed runs.", "check_against_measurements": {"summary": "The work of adhesion was compared with published wetting, mostly read at second hand (Samsonov 1980, Xiao 1996, Nicholas 1998, Frage 2002, and others). Nearly all is of liquid drops, whose works were divided by 0.78, the median ratio of the liquids' measured tensions to the calculated surface energies. Only six pairs on these crystals were scored, too few for a verdict. Changes between Ag, Cu, Co and Ni on TiN were 0.89 J/m² off, against 1.68 for predicting none. The one change of substrate was 2.7 J/m² off, against a single doubtful angle for Co on ZrN, so the least change is supported only for a change of metal. On TiN and TiC, Ag, Cu, Co and Sn came out 0.5 to 1.2 J/m² too high. Pairs that reacted in the laboratory or were disputed were left out, though some are allowed here, such as Co on TiC. The angle was not scored, and the height is unchecked. Those six are all on the rock salt structure. Two that were found later, Cu on Mo₂C and Ag on Ti₂SnC, were missed by 0.1 and 0.2 J/m². The second was calculated to wet fully, so its value is just twice silver's surface energy. The other structures are unchecked, as are films of Sb, Bi and compounds.", "properties": {"work of adhesion": {"bar": "missed, with an error in a change of 1.30 J/m² where at most 0.45 was allowed, on 4 independent changes where 8 were needed", "least_change_taken_as_resolved": "1.5 J/m²"}}}, "warnings": ["The film is perfectly ordered, and none of its elements is let gather at a face. Its contact angle is only formal."], "work_of_adhesion_J_per_m2": 2.86, "work_to_part_J_per_m2": 2.86, "work_to_part_before_sides_relax_J_per_m2": 3.93, "work_to_part_by_PET_MAD_J_per_m2": 2.03, "contact_angle_degrees": 53, "metal_surface_energy_J_per_m2": 1.78, "ceramic_surface_energy_mean_of_both_faces_J_per_m2": 3.09, "first_layer_above_highest_ceramic_atom_angstrom": 1.72, "first_layer_to_nearest_ceramic_atom": {"N–Mo": {"least_angstrom": 1.99, "mean_angstrom": 2.51}, "N–C": {"least_angstrom": 2.79, "mean_angstrom": 3.13}, "Ti–Mo": {"least_angstrom": 2.43, "mean_angstrom": 2.79}, "Ti–C": {"least_angstrom": 2.24, "mean_angstrom": 3.09}}, "in_the_top_angstrom_of_a_cell_of_the_bare_face": "3 Mo and 2 C", "area_angstrom2": 146.9, "film_principal_strains": [0.0515, -0.0215], "angle_as_laid_between_film_shortest_in_plane_bond_and_face_shortest_repeat_degrees": 17.2, "k_mesh": [4, 1, 1], "crystals": ["Mo₂C is indexed in Pbcn, with a = 4.718 Å, b = 6.040 Å, c = 5.197 Å, as DFT relaxed it. It started from the Materials Project's entry mp-1552, which PET-MAD relaxed first."], "structure_relaxed_by_PET_MAD": {"cell_angstrom": [[7.02, 0.0, 0.0], [-2.495, 20.932, 0.0], [0.0, 0.0, 27.45]], "elements": ["Mo", "Mo", "Mo", "Mo", "Mo", "Mo", "Mo", "Mo", "Mo", "C", "C", "C", "C", "C", "C", "Mo", "Mo", "Mo", "Mo", "Mo", "Mo", "C", "C", "C", "C", "C", "C", "Mo", "Mo", "Mo", "Mo", "Mo", "Mo", "Mo", "Mo", "Mo", "Mo", "Mo", "Mo", "Mo", "Mo", "Mo", "Mo", "Mo", "Mo", "C", "C", "C", "C", "C", "C", "Mo", "Mo", "Mo", "Mo", "Mo", "Mo", "C", "C", "C", "C", "C", "C", "Mo", "Mo", "Mo", "Mo", "Mo", "Mo", "Mo", "Mo", "Mo", "Mo", "Mo", "Mo", "Mo", "Mo", "Mo", "Mo", "Mo", "Mo", "C", "C", "C", "C", "C", "C", "Mo", "Mo", "Mo", "Mo", "Mo", "Mo", "C", "C", "C", "C", "C", "C", "Mo", "Mo", "Mo", "Mo", "Mo", "Mo", "Mo", "Mo", "Mo", "Ti", "Ti", "Ti", "Ti", "Ti", "Ti", "Ti", "Ti", "Ti", "Ti", "Ti", "Ti", "Ti", "Ti", "Ti", "Ti", "N", "N", "N", "N", "N", "N", "N", "N", "N", "N", "N", "N", "N", "N", "N", "N", "Ti", "Ti", "Ti", "Ti", "Ti", "Ti", "Ti", "Ti", "Ti", "Ti", "Ti", "Ti", "Ti", "Ti", "Ti", "Ti", "N", "N", "N", "N", "N", "N", "N", "N", "N", "N", "N", "N", "N", "N", "N", "N", "Ti", "Ti", "Ti", "Ti", "Ti", "Ti", "Ti", "Ti", "Ti", "Ti", "Ti", "Ti", "Ti", "Ti", "Ti", "Ti", "N", "N", "N", "N", "N", "N", "N", "N", "N", "N", "N", "N", "N", "N", "N", "N", "Ti", "Ti", "Ti", "Ti", "Ti", "Ti", "Ti", "Ti", "Ti", "Ti", "Ti", "Ti", "Ti", "Ti", "Ti", "Ti", "N", "N", "N", "N", "N", "N", "N", "N", "N", "N", "N", "N", "N", "N", "N", "N"], "positions_angstrom": [[2.748, 0.836, 5.5], [-0.423, 7.814, 5.5], [3.425, 14.791, 5.5], [5.554, 0.463, 6.064], [2.382, 7.441, 6.064], [-0.789, 14.418, 6.064], [4.606, 5.487, 6.278], [1.435, 12.465, 6.278], [-1.736, 19.442, 6.278], [4.188, 2.102, 6.064], [1.017, 9.079, 6.064], [4.865, 16.057, 6.064], [2.575, 5.328, 6.086], [-0.597, 12.306, 6.086], [3.252, 19.284, 6.086], [0.549, 5.262, 6.608], [4.397, 12.239, 6.608], [1.226, 19.217, 6.608], [2.688, 3.382, 6.91], [-0.484, 10.36, 6.91], [3.365, 17.337, 6.91], [0.608, 3.217, 6.891], [4.456, 10.195, 6.891], [1.284, 17.172, 6.891], [6.092, 6.743, 7.039], [2.92, 13.72, 7.039], [-0.251, 20.698, 7.039], [5.583, 3.144, 7.264], [2.412, 10.121, 7.264], [-0.76, 17.099, 7.264], [0.728, 1.204, 7.472], [4.576, 8.181, 7.472], [1.404, 15.158, 7.472], [3.727, 0.91, 8.03], [0.555, 7.887, 8.03], [4.404, 14.865, 8.03], [2.688, 6.031, 8.271], [-0.483, 13.009, 8.271], [3.365, 19.986, 8.271], [5.586, 5.739, 8.809], [2.415, 12.717, 8.809], [-0.756, 19.694, 8.809], [0.778, 3.809, 9.06], [4.626, 10.786, 9.06], [1.455, 17.764, 9.06], [0.285, 0.193, 9.286], [4.134, 7.17, 9.286], [0.962, 14.148, 9.286], [5.719, 3.682, 9.286], [2.548, 10.659, 9.286], [-0.624, 17.637, 9.286], [3.641, 3.549, 9.51], [0.47, 10.526, 9.51], [4.318, 17.504, 9.51], [5.865, 1.648, 9.876], [2.725, 8.643, 9.895], [-0.454, 15.606, 9.807], [3.782, 1.516, 10.102], [0.652, 8.503, 10.122], [4.486, 15.483, 10.031], [2.214, 4.992, 10.088], [-0.943, 11.964, 10.055], [2.866, 18.947, 10.067], [1.692, 1.371, 10.315], [5.586, 8.349, 10.331], [2.406, 15.351, 10.216], [0.761, 6.442, 10.573], [4.652, 13.432, 10.476], [1.408, 20.389, 10.567], [3.65, 6.175, 11.116], [0.512, 13.118, 11.076], [4.307, 20.082, 11.083], [5.774, 4.274, 11.316], [2.672, 11.301, 11.295], [-0.547, 18.22, 11.32], [1.855, 3.939, 11.882], [5.717, 10.949, 11.848], [2.493, 17.902, 11.857], [3.885, 1.968, 12.144], [0.838, 9.071, 12.139], [4.614, 15.96, 12.041], [0.293, 5.368, 12.245], [4.26, 12.48, 12.195], [0.911, 19.337, 12.265], [1.845, 1.88, 12.445], [5.821, 8.93, 12.446], [2.59, 15.882, 12.323], [-0.224, 1.68, 12.462], [3.747, 8.812, 12.511], [0.533, 15.729, 12.337], [5.885, 6.881, 12.816], [2.726, 13.867, 12.693], [-0.584, 20.751, 12.856], [3.728, 6.873, 13.218], [0.671, 13.852, 13.144], [4.349, 20.632, 13.235], [5.27, 3.053, 13.177], [2.284, 10.209, 13.166], [-1.005, 16.978, 13.093], [1.646, 6.404, 13.47], [-1.41, 13.675, 13.378], [2.295, 20.364, 13.379], [4.093, 4.792, 13.549], [0.953, 11.826, 13.577], [4.65, 18.524, 13.494], [-0.087, 4.075, 13.778], [3.872, 11.401, 13.806], [0.576, 18.032, 13.872], [10.563, 7.068, 15.467], [7.743, 8.354, 15.558], [4.998, 9.574, 15.682], [9.164, 10.812, 15.774], [6.273, 12.185, 15.687], [3.57, 13.608, 15.576], [7.838, 14.795, 15.272], [5.158, 16.223, 15.36], [9.479, 17.43, 15.653], [6.412, 18.967, 15.8], [3.839, 20.226, 15.628], [7.926, 21.494, 15.629], [5.227, 22.748, 15.648], [2.394, 23.969, 15.592], [6.644, 25.314, 15.588], [6.329, 5.814, 15.668], [8.479, 6.405, 15.589], [5.658, 7.694, 15.582], [9.863, 8.941, 15.745], [7.064, 10.288, 15.574], [4.204, 11.559, 15.773], [8.4, 12.827, 15.631], [5.707, 14.206, 15.473], [2.968, 15.529, 15.591], [7.262, 16.896, 15.655], [4.449, 18.197, 15.571], [8.654, 19.464, 15.379], [5.895, 20.862, 15.66], [3.071, 22.096, 15.674], [7.3, 23.382, 15.662], [4.505, 24.723, 15.749], [4.202, 5.062, 15.625], [4.19, 5.067, 17.714], [8.454, 6.385, 17.694], [5.663, 7.684, 17.753], [9.87, 8.946, 17.772], [7.067, 10.283, 17.745], [4.287, 11.62, 17.752], [8.479, 12.928, 17.713], [5.733, 14.252, 17.677], [2.957, 15.52, 17.717], [7.226, 16.825, 17.677], [4.4, 18.135, 17.713], [8.671, 19.466, 17.716], [5.868, 20.809, 17.792], [3.042, 22.073, 17.745], [7.303, 23.392, 17.752], [4.52, 24.712, 17.74], [10.566, 7.013, 17.695], [7.759, 8.325, 17.691], [4.965, 9.635, 17.732], [9.187, 10.945, 17.783], [6.386, 12.266, 17.734], [3.601, 13.574, 17.696], [7.85, 14.874, 17.647], [5.101, 16.189, 17.628], [9.331, 17.499, 17.698], [6.532, 18.809, 17.783], [3.743, 20.119, 17.721], [7.982, 21.418, 17.706], [5.178, 22.753, 17.718], [2.396, 24.046, 17.712], [6.632, 25.356, 17.71], [6.323, 5.73, 17.729], [10.556, 7.031, 19.837], [7.767, 8.339, 19.837], [4.979, 9.647, 19.837], [9.21, 10.956, 19.837], [6.422, 12.264, 19.837], [3.634, 13.572, 19.837], [7.865, 14.88, 19.837], [5.077, 16.189, 19.837], [9.308, 17.497, 19.837], [6.52, 18.805, 19.837], [3.732, 20.114, 19.837], [7.963, 21.422, 19.837], [5.175, 22.73, 19.837], [2.386, 24.038, 19.837], [6.618, 25.347, 19.837], [6.324, 5.722, 19.837], [8.44, 6.377, 19.837], [5.652, 7.685, 19.837], [9.883, 8.993, 19.837], [7.095, 10.301, 19.837], [4.306, 11.61, 19.837], [8.538, 12.918, 19.837], [5.75, 14.226, 19.837], [2.961, 15.534, 19.837], [7.193, 16.843, 19.837], [4.404, 18.151, 19.837], [8.636, 19.459, 19.837], [5.848, 20.768, 19.837], [3.059, 22.076, 19.837], [7.291, 23.384, 19.837], [4.502, 24.692, 19.837], [4.209, 5.068, 19.837], [4.208, 5.068, 21.95], [8.44, 6.377, 21.95], [5.652, 7.685, 21.95], [9.883, 8.993, 21.95], [7.095, 10.301, 21.95], [4.306, 11.61, 21.95], [8.538, 12.918, 21.95], [5.75, 14.226, 21.95], [2.961, 15.534, 21.95], [7.193, 16.843, 21.95], [4.404, 18.151, 21.95], [8.636, 19.459, 21.95], [5.847, 20.768, 21.95], [3.059, 22.076, 21.95], [7.29, 23.384, 21.95], [4.502, 24.692, 21.95], [10.556, 7.031, 21.95], [7.767, 8.339, 21.95], [4.979, 9.647, 21.95], [9.21, 10.956, 21.95], [6.422, 12.264, 21.95], [3.634, 13.572, 21.95], [7.865, 14.88, 21.95], [5.077, 16.189, 21.95], [9.308, 17.497, 21.95], [6.52, 18.805, 21.95], [3.732, 20.114, 21.95], [7.963, 21.422, 21.95], [5.175, 22.73, 21.95], [2.386, 24.038, 21.95], [6.618, 25.347, 21.95], [6.324, 5.722, 21.95]]}, "structure_relaxed_by_DFT": {"cell_angstrom": [[7.02, 0.0, 0.0], [-2.495, 20.932, 0.0], [0.0, 0.0, 27.45]], "elements": ["Mo", "Mo", "Mo", "Mo", "Mo", "Mo", "Mo", "Mo", "Mo", "C", "C", "C", "C", "C", "C", "Mo", "Mo", "Mo", "Mo", "Mo", "Mo", "C", "C", "C", "C", "C", "C", "Mo", "Mo", "Mo", "Mo", "Mo", "Mo", "Mo", "Mo", "Mo", "Mo", "Mo", "Mo", "Mo", "Mo", "Mo", "Mo", "Mo", "Mo", "C", "C", "C", "C", "C", "C", "Mo", "Mo", "Mo", "Mo", "Mo", "Mo", "C", "C", "C", "C", "C", "C", "Mo", "Mo", "Mo", "Mo", "Mo", "Mo", "Mo", "Mo", "Mo", "Mo", "Mo", "Mo", "Mo", "Mo", "Mo", "Mo", "Mo", "Mo", "C", "C", "C", "C", "C", "C", "Mo", "Mo", "Mo", "Mo", "Mo", "Mo", "C", "C", "C", "C", "C", "C", "Mo", "Mo", "Mo", "Mo", "Mo", "Mo", "Mo", "Mo", "Mo", "Ti", "Ti", "Ti", "Ti", "Ti", "Ti", "Ti", "Ti", "Ti", "Ti", "Ti", "Ti", "Ti", "Ti", "Ti", "Ti", "N", "N", "N", "N", "N", "N", "N", "N", "N", "N", "N", "N", "N", "N", "N", "N", "Ti", "Ti", "Ti", "Ti", "Ti", "Ti", "Ti", "Ti", "Ti", "Ti", "Ti", "Ti", "Ti", "Ti", "Ti", "Ti", "N", "N", "N", "N", "N", "N", "N", "N", "N", "N", "N", "N", "N", "N", "N", "N", "Ti", "Ti", "Ti", "Ti", "Ti", "Ti", "Ti", "Ti", "Ti", "Ti", "Ti", "Ti", "Ti", "Ti", "Ti", "Ti", "N", "N", "N", "N", "N", "N", "N", "N", "N", "N", "N", "N", "N", "N", "N", "N", "Ti", "Ti", "Ti", "Ti", "Ti", "Ti", "Ti", "Ti", "Ti", "Ti", "Ti", "Ti", "Ti", "Ti", "Ti", "Ti", "N", "N", "N", "N", "N", "N", "N", "N", "N", "N", "N", "N", "N", "N", "N", "N"], "positions_angstrom": [[2.748, 0.836, 5.5], [-0.423, 7.814, 5.5], [3.425, 14.791, 5.5], [5.554, 0.463, 6.064], [2.382, 7.441, 6.064], [-0.789, 14.418, 6.064], [4.606, 5.487, 6.278], [1.435, 12.465, 6.278], [-1.736, 19.442, 6.278], [4.188, 2.102, 6.064], [1.017, 9.079, 6.064], [4.865, 16.057, 6.064], [2.575, 5.328, 6.086], [-0.597, 12.306, 6.086], [3.252, 19.284, 6.086], [0.549, 5.262, 6.608], [4.397, 12.239, 6.608], [1.226, 19.217, 6.608], [2.688, 3.382, 6.91], [-0.484, 10.36, 6.91], [3.365, 17.337, 6.91], [0.608, 3.217, 6.891], [4.456, 10.195, 6.891], [1.284, 17.172, 6.891], [6.092, 6.743, 7.039], [2.92, 13.72, 7.039], [-0.251, 20.698, 7.039], [5.583, 3.144, 7.264], [2.412, 10.121, 7.264], [-0.76, 17.099, 7.264], [0.728, 1.204, 7.472], [4.576, 8.181, 7.472], [1.404, 15.158, 7.472], [3.727, 0.91, 8.03], [0.555, 7.887, 8.03], [4.404, 14.865, 8.03], [2.688, 6.031, 8.271], [-0.483, 13.009, 8.271], [3.365, 19.986, 8.271], [5.586, 5.739, 8.809], [2.415, 12.717, 8.809], [-0.756, 19.694, 8.809], [0.778, 3.809, 9.06], [4.626, 10.786, 9.06], [1.455, 17.764, 9.06], [0.285, 0.193, 9.286], [4.134, 7.17, 9.286], [0.962, 14.148, 9.286], [5.719, 3.682, 9.286], [2.548, 10.659, 9.286], [-0.624, 17.637, 9.286], [3.641, 3.549, 9.51], [0.47, 10.526, 9.51], [4.318, 17.504, 9.51], [5.884, 1.652, 9.869], [2.743, 8.647, 9.893], [-0.442, 15.611, 9.807], [3.794, 1.524, 10.107], [0.659, 8.506, 10.12], [4.502, 15.476, 10.034], [2.209, 4.978, 10.091], [-0.948, 11.945, 10.071], [2.872, 18.938, 10.077], [1.693, 1.351, 10.341], [5.583, 8.344, 10.338], [2.415, 15.345, 10.232], [0.762, 6.434, 10.553], [4.632, 13.417, 10.451], [1.412, 20.381, 10.54], [3.664, 6.155, 11.111], [0.505, 13.117, 11.083], [4.34, 20.063, 11.092], [5.762, 4.318, 11.298], [2.643, 11.337, 11.28], [-0.555, 18.258, 11.302], [1.845, 3.946, 11.885], [5.706, 10.988, 11.867], [2.473, 17.924, 11.857], [3.885, 1.974, 12.155], [0.81, 9.074, 12.142], [4.607, 15.98, 12.037], [0.267, 5.426, 12.25], [4.219, 12.507, 12.179], [0.879, 19.39, 12.249], [1.836, 1.877, 12.455], [5.766, 8.958, 12.418], [2.583, 15.901, 12.332], [-0.238, 1.69, 12.444], [3.691, 8.807, 12.47], [0.541, 15.755, 12.306], [5.852, 6.932, 12.903], [2.707, 13.889, 12.746], [-0.62, 20.761, 12.952], [3.709, 6.88, 13.187], [0.644, 13.868, 13.111], [4.309, 20.657, 13.216], [5.264, 3.068, 13.183], [2.267, 10.222, 13.158], [-0.999, 16.994, 13.082], [1.622, 6.484, 13.459], [-1.436, 13.733, 13.334], [2.27, 20.402, 13.385], [4.064, 4.783, 13.515], [0.922, 11.818, 13.568], [4.612, 18.489, 13.464], [-0.071, 4.044, 13.744], [3.847, 11.388, 13.787], [0.596, 18.032, 13.846], [10.619, 7.092, 15.419], [7.746, 8.366, 15.536], [5.043, 9.607, 15.598], [9.166, 10.829, 15.718], [6.27, 12.217, 15.656], [3.597, 13.64, 15.541], [7.873, 14.819, 15.198], [5.19, 16.232, 15.331], [9.514, 17.47, 15.589], [6.404, 18.952, 15.742], [3.879, 20.248, 15.562], [7.946, 21.495, 15.578], [5.254, 22.77, 15.586], [2.422, 23.994, 15.525], [6.66, 25.321, 15.546], [6.36, 5.814, 15.622], [8.505, 6.423, 15.565], [5.691, 7.704, 15.502], [9.865, 8.96, 15.711], [7.083, 10.329, 15.518], [4.221, 11.584, 15.733], [8.414, 12.839, 15.598], [5.723, 14.224, 15.46], [2.973, 15.557, 15.588], [7.254, 16.89, 15.622], [4.458, 18.206, 15.563], [8.678, 19.486, 15.383], [5.942, 20.873, 15.559], [3.099, 22.117, 15.652], [7.309, 23.399, 15.635], [4.516, 24.732, 15.72], [4.213, 5.076, 15.596], [4.202, 5.082, 17.631], [8.506, 6.41, 17.612], [5.652, 7.687, 17.71], [9.903, 8.966, 17.714], [7.103, 10.311, 17.704], [4.264, 11.619, 17.682], [8.51, 12.949, 17.642], [5.774, 14.28, 17.63], [2.922, 15.525, 17.672], [7.257, 16.85, 17.622], [4.42, 18.146, 17.655], [8.699, 19.487, 17.624], [5.878, 20.83, 17.736], [3.036, 22.078, 17.68], [7.357, 23.43, 17.708], [4.513, 24.714, 17.672], [10.586, 7.035, 17.645], [7.762, 8.346, 17.64], [4.987, 9.651, 17.668], [9.2, 10.963, 17.723], [6.398, 12.282, 17.685], [3.624, 13.591, 17.652], [7.865, 14.891, 17.61], [5.105, 16.206, 17.597], [9.348, 17.521, 17.644], [6.543, 18.831, 17.725], [3.761, 20.136, 17.666], [7.983, 21.435, 17.657], [5.202, 22.764, 17.664], [2.408, 24.058, 17.66], [6.641, 25.375, 17.659], [6.343, 5.747, 17.675], [10.569, 7.048, 19.784], [7.781, 8.356, 19.784], [4.993, 9.664, 19.784], [9.224, 10.973, 19.784], [6.436, 12.281, 19.784], [3.648, 13.589, 19.784], [7.879, 14.898, 19.784], [5.091, 16.206, 19.784], [9.322, 17.514, 19.784], [6.534, 18.822, 19.784], [3.745, 20.131, 19.784], [7.977, 21.439, 19.784], [5.188, 22.747, 19.784], [2.4, 24.056, 19.784], [6.632, 25.364, 19.784], [6.338, 5.74, 19.784], [8.454, 6.394, 19.784], [5.665, 7.702, 19.784], [9.897, 9.01, 19.784], [7.108, 10.319, 19.784], [4.32, 11.627, 19.784], [8.552, 12.935, 19.784], [5.763, 14.244, 19.784], [2.975, 15.552, 19.784], [7.206, 16.86, 19.784], [4.418, 18.168, 19.784], [8.65, 19.477, 19.784], [5.861, 20.785, 19.784], [3.073, 22.093, 19.784], [7.304, 23.401, 19.784], [4.516, 24.71, 19.784], [4.222, 5.086, 19.784], [4.222, 5.086, 21.896], [8.454, 6.394, 21.896], [5.665, 7.702, 21.896], [9.897, 9.01, 21.896], [7.108, 10.319, 21.896], [4.32, 11.627, 21.896], [8.552, 12.935, 21.896], [5.763, 14.244, 21.896], [2.975, 15.552, 21.896], [7.206, 16.86, 21.896], [4.418, 18.168, 21.896], [8.649, 19.477, 21.896], [5.861, 20.785, 21.896], [3.073, 22.093, 21.896], [7.304, 23.401, 21.896], [4.516, 24.71, 21.896], [10.569, 7.048, 21.896], [7.781, 8.356, 21.896], [4.993, 9.664, 21.896], [9.224, 10.973, 21.896], [6.436, 12.281, 21.896], [3.648, 13.589, 21.896], [7.879, 14.898, 21.896], [5.091, 16.206, 21.896], [9.322, 17.514, 21.896], [6.534, 18.822, 21.896], [3.745, 20.131, 21.896], [7.977, 21.439, 21.896], [5.188, 22.747, 21.896], [2.4, 24.056, 21.896], [6.632, 25.364, 21.896], [6.338, 5.74, 21.896]]}, "run_times": ["search of a film's placings with PET-MAD (236 atoms): 146 s on 16 vCPUs (Intel Xeon).", "r²SCAN+rVV10 relaxation of a slab, 5 runs (108 to 236 atoms): 70 to 1,135 s each on 16 vCPUs (AMD EPYC, Intel Xeon)."]}